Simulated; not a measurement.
{"formula": "TlCd2NpO6", "space_group": "R3", "property": "refractive index and optical absorption", "method": {"name": "r²SCAN by independent particles, moved to HSE06's gap, without excitons, local fields, phonons or spin–orbit coupling", "program": "dft", "known_error": "In our tests on 54 crystals with direct gaps over 1.2 eV, it missed the refractive index measured below the gap by 3% on average, while Abbe numbers were about a quarter too high, and absorption near the edge was often only half the measured."}, "notes": ["The onsets share the error of HSE06's gap. In our three tests on gaps that end in an empty f level, HSE06 without spin–orbit coupling lay 0 to 1.1 eV above the measured optical gap.", "Coordinates of k are in the reciprocal axes of the conventional cell.", "The remaining notes are on the crystal's structure and ground state.", "Where empty 5f levels set the gap, that in r²SCAN can be far narrower than a hybrid functional's, and we haven't tested it against measurement.", "With spin–orbit coupling a gap in r²SCAN is usually too narrow, so it needn't be nearer the real one than the gap without."], "caution": "Some of these results are doubtful; see the notes after them.", "values": {"refractive_index_at_long_wavelengths": 2.36, "electronic_permittivity": 5.55, "refractive_index_at_589_nm": 2.48, "refractive_index_at_589_nm_by_polarisation": {"across c": 2.42, "along c": 2.59}, "birefringence_at_long_wavelengths": 0.03, "birefringence_at_589_nm": 0.178, "abbe_number": null, "onset_of_direct_absorption_at_1_per_μm_eV": 2.0, "onset_above_band_gap_eV": 0.05, "onset_of_direct_absorption_at_10_per_μm_eV": 2.88, "direct_absorption_at_589_nm_per_μm": 5.5, "efficiency_of_an_ideal_solar_cell_0.5_μm_thick_by_direct_absorption_percent": 13.4}, "structure": {"cell": {"a": 5.816, "c": 15.953}, "sites": [["Tl", "3a", 0, 0, 0], ["Cd", "3a", 0, 0, 0.2057], ["Cd", "3a", 0, 0, 0.7299], ["Np", "3a", 0, 0, 0.5269], ["O", "9b", 0.013, 0.3063, 0.461], ["O", "9b", 0.0911, 0.7159, 0.2734]], "relaxed_in": "r²SCAN", "starting_structure": "a calculated one from the Alexandria database"}, "ground_state": {"method": "r²SCAN", "program": "dft", "energy_above_hull_meV_per_atom": 138, "magnetic_order": "none"}, "notes_on_the_results": {"notes": ["Every transition is moved up by 1.33 eV, which makes the least direct gap 2.00 eV, as in HSE06. The band gap in HSE06 is 1.96 eV, and without phonons nothing is absorbed between the two.", "The transition across r²SCAN's least direct gap, at the zone-boundary point k = (0.5, 0, 0.5), is weak: its Kane energy 2|p|²/m is 0.01 eV, as a mean over polarisations. No transition at that point up to 3.0 eV higher has a mean Kane energy of 1 eV.", "Up to 9 eV, the mean ε₂, smoothed by 0.1 eV, has 6 peaks, of which the lowest in energy and the most prominent are 0.88 at 2.1 eV, 6.8 at 3.0 eV, 7.3 at 4.1 eV and 6.9 at 6.8 eV.", "Light of 589 nm lies above the direct gap, so the index there is the real part of a complex one, which we haven't tested and which can change fast with the wavelength. The mean index rises by 0.1359 from 656 to 486 nm, for an Abbe number of 10.8, which doesn't count, since the crystal absorbs at or near those wavelengths.", "Sunlight (AM1.5G) offers 15.5 mA/cm² above the band gap of 1.96 eV, of which a film 500 nm thick on a mirror, with no reflection at its front, absorbs 8.9. With only the radiative loss of a perfect absorber with that gap, a film's efficiency would be 13.4%. That is as uncertain as the absorption near the edge.", "The shift exceeds the gap that it corrects, so the strength of the absorption near the edge is uncertain. With an empty 5f shell, the real absorption can begin far under HSE06's gap. UO₃'s begins about 1 eV under it (Wei et al., Chem. Sci. 16, 6744, 2025), and uranyl salts absorb from 2.5 eV (Skrodzki et al., Sci. Rep. 8, 11629, 2018), though our HSE06 gives UO₂F₂ a gap of 5.0 eV. If p, d or f levels of Tl and Np form a band edge, spin–orbit coupling mixes them, which can brighten a weak or forbidden transition, though not one that parity forbids. r²SCAN misplaces the f levels of Np, so the transitions from or to them are unreliable.", "Spin–orbit coupling, which is left out, narrows the least direct gap by 0.23 eV, and may move the onsets by as much. The absorption at 589 nm could then be much stronger."]}, "run_times": {"this_property": ["HSE06 single point with band energies (10 atoms, 100 k-points, bands at 2 k-points): 82 s on 16 vCPUs (Intel Xeon).", "r²SCAN single point with independent-particle optics, 2 runs (10 atoms, 6×6×6 k-mesh): 40 s (1 k-point for the optics, 26 empty bands) and 23 min (45 empty bands, k·p interpolation between the k-points) on 4 vCPUs (Intel Xeon).", "Together these used 1.9 vCPU-hours."]}}